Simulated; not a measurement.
{"material": "amorphous SiO₂/largely crystalline HfO₂ with an oxide layer of 50% La and 50% Sc", "family": "dipole layers between amorphous silica and largely crystalline hafnia", "design": {"dopant": "La", "codopant": "Sc", "share": 50}, "added_cations_1e14_per_cm2": {"La": 3.63, "Sc": 3.63}, "method": "Learned potentials made this structure. NEP89 quenched the two films, and PET-MAD relaxed them, and then, with every mass set to 25 u, melted the middle of the stack at 5000 K, held it at 3200 K for 4.5 ps, cooled it to 1400 K in 9 ps and then to 100 K, and relaxed it. r²SCAN at 500 eV (PAW, Γ point, dipole correction) then relaxed it for up to 12 steps, towards 0.12 eV/Å. Atoms tagged 0 stayed where the potentials put them, and those tagged 2 moved as one body. The undoped stacks' and crystalline oxides' values were calculated beforehand in the DFT code, with the same PAW files. A threshold shift is the vacuum step of a blank, which is the same stack with a layer of HfO₂, less this stack's.", "check_against_measurements": "This method missed its check: for six elements, differences between mean shifts were 0.32 V off, where 0.25 was allowed and predicting no change gives 0.44. That supports a large change's direction, and not its size. The other quantities are unchecked. Measured with Sc alone, in other stacks: −0.05 V for a whole film of its oxide, with fixed charge taken out (Adachi et al., ECS Transactions 11(4), 157, 2007).", "limits": "There is no silicon channel, gate metal or fixed charge, and the layer was put at the interface by hand. The potentials have no explicit long-range electrostatics. PET-MAD's energies favour large dipoles more than r²SCAN's do, so it probably exaggerates differences between layers. The slab's free faces can set its gap. The melt's height is fixed by an assumed volume for each oxide, which the added thickness mostly repeats.", "note": "This is one small glass. Its step scatters from glass to glass by 0.6 to 1.2 V, depending on the layer, so only the mean of many is a prediction. A state's shares are as the DFT code divides it among the atoms, and another division would give other shares.", "zero_of_the_shifts": "The blank only adds HfO₂ to HfO₂, which should shift nothing, yet its vacuum step lies 0.26 ± 0.05 V from that of the stack with no layer, for an unknown cause. So the zero of these shifts is unsure by about that much, and those from the blank were mostly more negative than the measured ones.", "threshold_shift_of_all_cells_V": {"mean": -0.437, "standard_error": 0.065, "cells": 128, "mean_from_the_stack_with_no_layer": -0.172}, "r2SCAN": {"vacuum_step_hafnia_less_silica_eV": -1.821, "slab_gap_eV": 4.269, "highest_filled_state_shares": {"O": 0.95, "Si": 0.0, "Hf": 0.03, "La": 0.0, "Sc": 0.01}, "lowest_empty_state_shares": {"O": 0.4, "Si": 0.0, "Hf": 0.6, "La": 0.0, "Sc": 0.01}, "threshold_shift_V": 1.073, "largest_force_left_eV_per_angstrom": 0.073, "dopants": {"La": {"effective_coordination_number": 5.35, "oxygen_bond_angstrom": 2.432, "share_of_its_oxygens_on_Si": 0.44, "share_of_its_oxygens_on_Hf": 0.39}, "Sc": {"effective_coordination_number": 4.76, "oxygen_bond_angstrom": 2.065, "share_of_its_oxygens_on_Si": 0.29, "share_of_its_oxygens_on_Hf": 0.65}}, "Si_O_Si_bridges": 43, "oxygens_on_one_Si": 10, "O_O_bonds": 0}, "structure_from_the_learned_potentials": {"cell_angstrom": [10.5, 10.5, 29.0], "elements": "O Si Si O Si Si O O O O O O O O Si Si O Si O O Si O Si O O O O O O O O O Si Si Si Si O Si O O O O O O O O O Si Si Si O O Si O Si Si Si O O Si O Si O O O O O O O O Si O O O O Hf O Hf Hf O O Hf O O Hf O O O O O O O O O Hf O O O O Hf Hf O Hf Hf Hf O O Hf O Hf O O Hf Hf Hf O Hf O Hf Hf O Hf O O O O O O O O O O O O Hf O O Hf O O Hf Hf O O O La O Sc La O O O Sc O La O O La O O Sc Sc O O", "tags": "00111101010010011110101010000111100000111001111110000100010111100000100121211221211121122222111212121221122221222221121211111112212111122221121211111111111111111111", "positions_angstrom": [[3.792, 8.636, 7.665], [7.759, 6.128, 5.932], [9.564, 0.678, 9.062], [6.576, 5.426, 11.278], [10.148, 8.905, 8.634], [6.011, 0.367, 13.406], [2.529, 9.743, 5.736], [3.934, 5.003, 9.847], [0.84, 8.974, 7.54], [9.694, 7.388, 9.003], [9.82, 1.981, 8.068], [0.315, 0.647, 6.048], [7.914, 7.021, 13.202], [5.934, 2.507, 5.642], [5.158, 8.145, 8.407], [2.741, 7.72, 13.32], [7.702, 3.137, 11.586], [3.124, 1.294, 9.089], [3.08, 0.27, 10.358], [5.305, 6.587, 8.024], [1.686, 10.327, 14.442], [7.894, 6.068, 7.543], [1.514, 4.927, 13.199], [7.062, 10.428, 5.596], [6.506, 3.376, 9.365], [6.581, 5.103, 5.484], [7.075, 1.338, 7.794], [5.059, 8.904, 5.359], [7.426, 7.683, 5.523], [5.282, 8.299, 9.999], [0.081, 10.182, 14.728], [6.346, 1.087, 10.329], [7.303, 4.3, 10.414], [0.003, 4.905, 6.071], [1.467, 10.311, 6.821], [2.9, 5.617, 5.865], [6.392, 8.9, 7.664], [5.436, 4.038, 5.95], [4.139, 3.206, 11.874], [2.685, 2.744, 9.685], [8.931, 1.263, 10.412], [0.161, 3.307, 5.918], [8.515, 2.015, 5.745], [6.175, 9.461, 14.15], [2.178, 8.753, 14.448], [0.167, 10.077, 9.709], [1.871, 4.475, 11.649], [7.602, 1.515, 11.252], [6.065, 1.851, 8.932], [7.073, 1.446, 6.176], [10.377, 5.223, 7.67], [4.625, 1.343, 8.374], [3.629, 8.592, 6.03], [8.666, 4.944, 9.758], [6.535, 8.962, 6.025], [9.963, 1.967, 6.448], [4.356, 5.309, 8.289], [3.04, 8.636, 11.981], [9.2, 5.596, 5.35], [3.228, 10.271, 11.875], [7.68, 0.623, 16.336], [3.164, 3.869, 10.782], [8.914, 9.923, 8.181], [1.372, 5.433, 5.397], [4.016, 4.548, 5.278], [2.956, 5.472, 7.491], [5.168, 4.098, 7.565], [2.117, 0.875, 7.895], [2.149, 0.399, 12.949], [3.246, 7.139, 5.458], [9.157, 5.873, 8.523], [5.786, 1.732, 14.245], [4.347, 7.489, 23.722], [8.621, 5.704, 15.694], [0.849, 10.303, 23.677], [5.967, 0.243, 19.499], [4.363, 3.032, 16.137], [0.849, 3.684, 22.187], [4.349, 8.935, 22.2], [2.445, 0.72, 15.548], [6.101, 5.098, 21.705], [2.619, 4.722, 19.44], [8.007, 4.077, 20.03], [1.084, 6.162, 19.388], [4.348, 3.683, 22.189], [6.296, 6.341, 19.015], [0.064, 2.185, 16.38], [6.101, 10.348, 21.715], [0.848, 5.049, 23.662], [7.846, 10.303, 23.676], [7.851, 5.05, 23.662], [2.599, 5.097, 21.706], [6.413, 2.066, 18.603], [8.092, 8.305, 16.177], [2.639, 9.98, 19.557], [7.846, 2.245, 23.718], [9.193, 6.834, 18.534], [7.846, 7.49, 23.72], [5.108, 0.648, 16.606], [6.098, 6.345, 23.292], [6.419, 2.312, 16.425], [4.347, 2.243, 23.72], [0.849, 8.937, 22.202], [9.761, 4.02, 15.783], [6.206, 4.265, 19.21], [2.599, 2.569, 21.905], [9.599, 7.822, 21.91], [7.848, 8.936, 22.201], [9.597, 10.349, 21.72], [4.828, 7.624, 18.529], [6.098, 7.822, 21.909], [2.598, 10.35, 21.717], [9.598, 6.344, 23.292], [9.597, 1.102, 23.301], [2.598, 6.345, 23.292], [0.806, 9.103, 20.086], [9.697, 5.235, 19.574], [0.848, 2.245, 23.716], [0.491, 2.478, 18.359], [6.098, 1.098, 23.299], [4.426, 9.019, 20.116], [9.547, 10.034, 19.563], [3.649, 5.937, 18.251], [2.711, 8.493, 18.191], [0.757, 3.702, 20.052], [2.636, 4.335, 14.212], [4.06, 0.87, 19.08], [9.598, 2.57, 21.906], [4.352, 10.301, 23.674], [2.373, 3.336, 17.975], [4.35, 5.049, 23.662], [7.753, 9.517, 20.07], [6.025, 9.296, 18.188], [1.663, 0.803, 18.363], [0.756, 7.64, 17.994], [9.599, 5.097, 21.704], [6.097, 2.57, 21.906], [7.847, 3.684, 22.187], [2.599, 7.823, 21.91], [4.372, 3.879, 20.045], [3.401, 1.534, 17.107], [2.598, 1.1, 23.3], [8.116, 3.109, 15.336], [0.848, 7.489, 23.721], [4.734, 0.11, 12.402], [5.896, 7.654, 12.089], [1.528, 6.606, 13.163], [9.606, 0.36, 16.385], [4.098, 5.551, 15.834], [5.476, 4.588, 14.252], [5.512, 7.365, 16.62], [6.451, 4.364, 17.24], [7.549, 6.634, 17.169], [9.904, 4.21, 17.829], [9.668, 7.617, 14.635], [7.411, 0.621, 12.569], [10.133, 9.362, 17.713], [7.552, 4.788, 13.512], [4.116, 7.008, 13.706], [9.425, 1.302, 18.813], [4.287, 3.092, 13.83], [6.423, 9.459, 16.172], [0.044, 4.57, 13.885], [0.76, 6.812, 16.291]]}, "structure_after_r2SCAN": {"cell_angstrom": [10.5, 10.5, 29.0], "elements": "O Si Si O Si Si O O O O O O O O Si Si O Si O O Si O Si O O O O O O O O O Si Si Si Si O Si O O O O O O O O O Si Si Si O O Si O Si Si Si O O Si O Si O O O O O O O O Si O O O O Hf O Hf Hf O O Hf O O Hf O O O O O O O O O Hf O O O O Hf Hf O Hf Hf Hf O O Hf O Hf O O Hf Hf Hf O Hf O Hf Hf O Hf O O O O O O O O O O O O Hf O O Hf O O Hf Hf O O O La O Sc La O O O Sc O La O O La O O Sc Sc O O", "tags": "00111101010010011110101010000111100000111001111110000100010111100000100121211221211121122222111212121221122221222221121211111112212111122221121211111111111111111111", "positions_angstrom": [[3.792, 8.636, 7.665], [7.759, 6.128, 5.932], [9.594, 0.673, 9.056], [6.631, 5.452, 11.234], [10.154, 8.9, 8.635], [6.119, 0.376, 13.317], [2.529, 9.743, 5.736], [3.97, 5.007, 9.838], [0.84, 8.974, 7.54], [9.684, 7.388, 9.017], [9.82, 1.981, 8.068], [0.315, 0.647, 6.048], [8.152, 7.086, 13.068], [5.934, 2.507, 5.642], [5.158, 8.145, 8.407], [2.919, 7.755, 13.265], [7.718, 3.137, 11.555], [3.133, 1.301, 9.066], [3.126, 0.256, 10.301], [5.305, 6.587, 8.024], [1.89, 10.372, 14.362], [7.894, 6.068, 7.543], [1.7, 4.972, 13.131], [7.062, 10.428, 5.596], [6.496, 3.378, 9.353], [6.581, 5.103, 5.484], [7.075, 1.338, 7.794], [5.059, 8.904, 5.359], [7.426, 7.683, 5.523], [5.307, 8.323, 9.987], [0.292, 10.228, 14.639], [6.402, 1.078, 10.3], [7.312, 4.294, 10.383], [0.003, 4.905, 6.071], [1.467, 10.311, 6.821], [2.9, 5.617, 5.865], [6.392, 8.9, 7.664], [5.436, 4.038, 5.95], [4.216, 3.158, 11.779], [2.688, 2.75, 9.644], [9.001, 1.304, 10.394], [0.161, 3.307, 5.918], [8.515, 2.015, 5.745], [6.253, 9.467, 14.055], [2.379, 8.798, 14.391], [0.172, 10.056, 9.723], [1.954, 4.48, 11.592], [7.659, 1.52, 11.209], [6.065, 1.85, 8.924], [7.073, 1.446, 6.176], [10.377, 5.223, 7.67], [4.625, 1.343, 8.374], [3.629, 8.592, 6.03], [8.689, 4.913, 9.739], [6.535, 8.962, 6.025], [9.963, 1.967, 6.448], [4.356, 5.309, 8.289], [3.178, 8.654, 11.922], [9.2, 5.596, 5.35], [3.345, 10.285, 11.807], [7.93, 0.68, 16.173], [3.219, 3.849, 10.734], [8.926, 9.925, 8.181], [1.372, 5.433, 5.397], [4.016, 4.548, 5.278], [2.956, 5.472, 7.491], [5.168, 4.098, 7.565], [2.117, 0.875, 7.895], [2.262, 0.427, 12.856], [3.246, 7.139, 5.458], [9.157, 5.873, 8.523], [5.97, 1.752, 14.144], [4.682, 7.549, 23.554], [8.886, 5.775, 15.571], [1.185, 10.363, 23.509], [6.282, 0.286, 19.334], [4.613, 3.074, 15.988], [1.184, 3.743, 22.019], [4.685, 8.995, 22.032], [2.688, 0.768, 15.432], [6.436, 5.158, 21.538], [2.937, 4.756, 19.283], [8.334, 4.145, 19.86], [1.411, 6.202, 19.21], [4.683, 3.742, 22.021], [6.608, 6.38, 18.853], [0.33, 2.245, 16.241], [6.436, 10.408, 21.548], [1.183, 5.108, 23.494], [8.182, 10.362, 23.509], [8.186, 5.109, 23.494], [2.934, 5.157, 21.538], [6.721, 2.12, 18.452], [8.372, 8.389, 16.025], [2.96, 10.012, 19.392], [8.181, 2.305, 23.55], [9.516, 6.907, 18.395], [8.181, 7.549, 23.553], [5.377, 0.684, 16.5], [6.433, 6.404, 23.124], [6.68, 2.37, 16.256], [4.682, 2.303, 23.552], [1.184, 8.996, 22.034], [10.013, 4.073, 15.668], [6.527, 4.295, 19.045], [2.935, 2.628, 21.737], [9.934, 7.882, 21.743], [8.184, 8.996, 22.033], [9.933, 10.408, 21.553], [5.147, 7.663, 18.376], [6.433, 7.882, 21.741], [2.933, 10.409, 21.55], [9.933, 6.403, 23.124], [9.932, 1.161, 23.133], [2.933, 6.404, 23.124], [1.139, 9.142, 19.931], [10.026, 5.305, 19.419], [1.184, 2.305, 23.549], [0.79, 2.53, 18.201], [6.433, 1.157, 23.131], [4.748, 9.055, 19.955], [9.874, 10.049, 19.393], [3.962, 5.986, 18.12], [3.028, 8.545, 18.015], [1.075, 3.746, 19.897], [2.84, 4.391, 14.123], [4.378, 0.907, 18.944], [9.933, 2.63, 21.739], [4.688, 10.361, 23.506], [2.673, 3.388, 17.822], [4.685, 5.108, 23.495], [8.08, 9.565, 19.907], [6.358, 9.325, 18.05], [1.969, 0.858, 18.235], [1.083, 7.675, 17.815], [9.934, 5.157, 21.537], [6.432, 2.629, 21.738], [8.182, 3.744, 22.02], [2.934, 7.883, 21.742], [4.697, 3.93, 19.889], [3.68, 1.576, 16.973], [2.934, 1.159, 23.132], [8.37, 3.168, 15.198], [1.184, 7.549, 23.553], [4.834, 0.175, 12.326], [6.046, 7.667, 12.026], [1.711, 6.647, 13.082], [9.848, 0.422, 16.287], [4.387, 5.579, 15.722], [5.731, 4.608, 14.105], [5.804, 7.421, 16.475], [6.706, 4.398, 17.077], [7.864, 6.738, 17.034], [10.212, 4.269, 17.693], [9.927, 7.69, 14.455], [7.531, 0.57, 12.491], [10.447, 9.385, 17.55], [7.83, 4.852, 13.404], [4.288, 7.038, 13.65], [9.744, 1.311, 18.634], [4.488, 3.136, 13.724], [6.675, 9.511, 16.037], [0.229, 4.619, 13.779], [1.054, 6.809, 16.139]]}, "run_times": ["melt and quench of 2 cells with the learned potential PET-MAD, 64 runs (164 atoms): 2,180 to 5,998 s each on 4 vCPUs (AMD EPYC, Intel Xeon).", "r²SCAN relaxation, 128 runs (164 atoms): 141 to 934 s each on 16 vCPUs (AMD EPYC, Intel Xeon).", "HSE06 single point, 4 runs (164 atoms): 595 to 769 s each on 16 vCPUs (AMD EPYC, Intel Xeon)."]}